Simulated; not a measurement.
{"formula": "LaY2ScAs4", "space_group": "P2/m", "property": "electric field gradients and quadrupole couplings", "method": {"name": "r²SCAN+rVV10", "program": "dft", "known_error": "In our tests on 74 crystals, 83 quadrupole couplings of various elements lay typically 10% from the measured ones, and within 25% four times in five, though small ones can be far off."}, "notes": ["The gradients are for atoms at rest. Vzz is the tensor's principal value of largest size. A coupling is the size of eQVzz/h, for the isotope's tabulated quadrupole moment Q (Stone, IAEA, INDC(NDS)-0833, 2021). A site's number counts its element's sites in the structure's order."], "structure": {"cell": {"a": 7.129, "b": 4.124, "c": 7.14, "beta": 109.41}, "sites": [["La", "1a", 0, 0, 0], ["Y", "1f", 0, 0.5, 0.5], ["Y", "1g", 0.5, 0, 0.5], ["Sc", "1e", 0.5, 0.5, 0], ["As", "2m", 0.2638, 0, 0.7549], ["As", "2n", 0.2641, 0.5, 0.2546]], "relaxed_in": "r²SCAN+rVV10", "starting_structure": "a calculated one from the Alexandria database"}, "values": {"sites": {"La": {"Vzz_1e21_V_per_m2": 0.34, "asymmetry": 0.03, "isotope": "139La", "quadrupole_coupling_size_MHz": 1.7, "highest_NQR_line_MHz": 0.364}, "Y1": {"Vzz_1e21_V_per_m2": -0.52, "asymmetry": 0.39}, "Y2": {"Vzz_1e21_V_per_m2": 0.37, "asymmetry": 0.38}, "Sc": {"Vzz_1e21_V_per_m2": -0.29, "asymmetry": 0.11, "isotope": "45Sc", "quadrupole_coupling_size_MHz": 1.52, "highest_NQR_line_MHz": 0.324}, "As1": {"Vzz_1e21_V_per_m2": -4.85, "asymmetry": 0.02, "Vzz_axis": "along its bonds to La and Y", "isotope": "75As", "quadrupole_coupling_size_MHz": 36.5, "highest_NQR_line_MHz": 18.2}, "As2": {"Vzz_1e21_V_per_m2": 4.98, "asymmetry": 0.02, "Vzz_axis": "along its bonds to Sc and Y", "isotope": "75As", "quadrupole_coupling_size_MHz": 37.4, "highest_NQR_line_MHz": 18.7}}}, "ground_state": {"method": "r²SCAN+rVV10", "program": "dft", "energy_above_hull_meV_per_atom": 62, "magnetic_order": "none"}, "notes_on_the_results": {"notes": ["By Löwdin's projections, As1's p orbital along the axis of Vzz holds 1.36 electrons, and the two across it 1.37 each on average; As2's p orbital along the axis of Vzz holds 1.35 electrons, and the two across it 1.34 each on average. These counts move charge from anions to cations, so they compare only between sites with like neighbours, and to about 0.03 electron. In our tests an imbalance of under 0.2 electron followed the gradient poorly.", "At La, Y1, Y2 and Sc, a coarser mesh of k-points may change the gradient by up to a quarter, or by 0.04 × 10²¹ V/m² where it is small."]}, "run_times": {"this_property": ["r²SCAN+rVV10 single point with electric field gradients, 2 runs (8 atoms): 21 s (960 k-points) and 38 s (1,920 k-points) on 16 vCPUs (AMD EPYC).", "r²SCAN+rVV10 single point (8 atoms, 420 k-points): 15 s on 16 vCPUs (AMD EPYC).", "Together these used 20 vCPU-minutes."]}}